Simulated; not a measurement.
{"formula": "Tl3NbS4", "space_group": "I-43m", "property": "electric field gradients and quadrupole couplings", "method": {"name": "r²SCAN+rVV10", "program": "dft", "known_error": "In our tests on 74 crystals, 83 quadrupole couplings of various elements lay typically 10% from the measured ones, and within 25% four times in five, though small ones can be far off."}, "notes": ["The gradients are for atoms at rest. Vzz is the tensor's principal value of largest size. A coupling is the size of eQVzz/h, for the isotope's tabulated quadrupole moment Q (Stone, IAEA, INDC(NDS)-0833, 2021).", "Spin–orbit coupling is left out, which can move the gradients at and beside Tl. In our tests it moved some heavy elements' by next to nothing, and Bi's in Bi₂Se₃ by over half.", "We haven't compared a gradient at Tl with measurement, so the known error doesn't cover it.", "The remaining notes are on the crystal's structure and ground state.", "The gap in r²SCAN+rVV10 is typically 20 to 30% too narrow, by our tests.", "With spin–orbit coupling a gap in r²SCAN+rVV10 is usually too narrow, so it needn't be nearer the real one than the gap without."], "structure": {"cell": {"a": 7.638}, "sites": [["Tl", "6b", 0, 0.5, 0.5], ["Nb", "2a", 0, 0, 0], ["S", "8c", 0.1726, 0.1726, 0.1726]], "relaxed_in": "r²SCAN+rVV10", "starting_structure": "a calculated one from the Materials Project"}, "values": {"sites": {"Tl": {"Vzz_1e21_V_per_m2": -13.9, "asymmetry": 0.0}, "Nb": {"Vzz_1e21_V_per_m2": 0.0}, "S": {"Vzz_1e21_V_per_m2": -2.32, "asymmetry": 0.0, "Vzz_axis": "along ⟨111⟩ (towards a neighbouring Nb)", "isotope": "33S", "quadrupole_coupling_size_MHz": 3.9, "highest_NQR_line_MHz": 1.95}}}, "ground_state": {"method": "r²SCAN+rVV10", "program": "dft", "energy_above_hull_meV_per_atom": 0, "magnetic_order": "none"}, "notes_on_the_results": {"notes": ["Among the atoms of S, Vzz lies along 4 different directions.", "By Löwdin's projections, S's p orbital along the axis of Vzz holds 1.50 electrons, and the two across it 1.51 each on average. These counts move charge from anions to cations, so they compare only between sites with like neighbours, and to about 0.03 electron. In our tests an imbalance of under 0.2 electron followed the gradient poorly."]}, "run_times": {"this_property": ["r²SCAN+rVV10 single point with electric field gradients (8 atoms, 6×6×6 k-mesh): 10 s on 4 vCPUs (AMD EPYC).", "r²SCAN+rVV10 single point (8 atoms, 6×6×6 k-mesh): 10 s on 4 vCPUs (AMD EPYC).", "Together these used 80 vCPU-seconds."]}}